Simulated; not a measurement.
{"formula": "YAg3Co4O12", "space_group": "Im-3", "property": "refractive index and optical absorption", "method": {"name": "r²SCAN+U by independent particles, moved to HSE06's gap, without excitons, local fields, phonons or spin–orbit coupling", "program": "dft"}, "notes": ["The onsets share the error of HSE06's gap. In our tests on eight compounds of Cr, Fe, Co or Ni without moments, HSE06's gap was always wider than the measured one, by 0.5 to 2.3 eV, about as much as it lay above plain r²SCAN's.", "The remaining notes are on the crystal's structure and ground state.", "In a compound of low-spin Fe, Co or Ni without moments, the gap in r²SCAN+U can be too wide as well as too narrow."], "caution": "Some of these results are doubtful; see the notes after them.", "structure": {"cell": {"a": 7.279}, "sites": [["Ag", "6b", 0, 0.5, 0.5], ["Y", "2a", 0, 0, 0], ["Co", "8c", 0.25, 0.25, 0.25], ["O", "24g", 0, 0.1805, 0.2915]], "relaxed_in": "r²SCAN+U (U = 2.3 eV on Co)", "starting_structure": "a calculated one from the Open Quantum Materials Database"}, "values": {"refractive_index_at_long_wavelengths": 2.78, "electronic_permittivity": 7.7, "refractive_index_at_589_nm": 3.04, "abbe_number": null, "onset_of_direct_absorption_at_1_per_μm_eV": 2.76, "onset_above_band_gap_eV": 0.16, "onset_of_direct_absorption_at_10_per_μm_eV": 3.06, "direct_absorption_at_589_nm_per_μm": 0, "efficiency_of_an_ideal_solar_cell_0.5_μm_thick_by_direct_absorption_percent": 7.6}, "ground_state": {"method": "r²SCAN+U", "program": "dft", "energy_above_hull_meV_per_atom": 35, "magnetic_order": "none"}, "notes_on_the_results": {"notes": ["The shift to HSE06's gap, of 1.29 eV, is probably set by d or f levels. It would then be false for the other transitions, and this spectrum far from the real one.", "Every transition is moved up by 1.29 eV, which makes the least direct gap 2.63 eV, as in HSE06. The band gap in HSE06 is 2.60 eV, and without phonons nothing is absorbed between the two.", "The transition across r²SCAN+U's least direct gap, at Γ, is forbidden or nearly so: its Kane energy 2|p|²/m is under 0.01 eV. The first transition at that point whose mean Kane energy is 1 eV or more lies 1.28 eV higher.", "Up to 10 eV, the mean ε₂, smoothed by 0.1 eV, has peaks of 13 at 3.8 eV, 14 at 4.7 eV and 5.3 at 9.5 eV.", "The index rises by 0.2863 from 656 to 486 nm, for an Abbe number of 7.1, which doesn't count, since the crystal absorbs at or near those wavelengths.", "Sunlight (AM1.5G) offers 5.0 mA/cm² above the band gap of 2.60 eV, of which a film 500 nm thick on a mirror, with no reflection at its front, absorbs 3.6. With only the radiative loss of a perfect absorber with that gap, a film's efficiency would be 7.6%.", "If this gap lies between the filled and the empty d levels of Co, HSE06 may overstate it, since in pyrite it sets such levels over 1 eV farther apart than GW does (Zhang and Jiang, 2021, Front. Chem. 9, 747972). The onsets would then be too high, and the index too low."], "on_the_method": {"known_error": "In our test on pyrite, in which so large a shift was set by d levels, this method put the edge of absorption over 1 eV too high."}}, "run_times": {"this_property": ["HSE06 single point with band energies (20 atoms, 96 k-points, bands at 3 k-points): 48 s on 16 vCPUs (AMD EPYC).", "r²SCAN+U single point with independent-particle optics (20 atoms, 192 k-points, 48-point k-mesh for the optics, 177 bands, k·p interpolation between the k-points): 2.5 min on 4 vCPUs (Intel Xeon).", "r²SCAN+U single point with independent-particle optics (20 atoms, 192 k-points, 1 k-point for the optics, 50 empty bands): 71 s on 4 vCPUs (Intel Xeon).", "Together these used 27 vCPU-minutes."]}}